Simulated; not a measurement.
{"material": "amorphous SiO₂/largely crystalline HfO₂ with an oxide layer of 75% Ge and 25% Zr", "family": "dipole layers between amorphous silica and largely crystalline hafnia", "design": {"dopant": "Zr", "codopant": "Ge", "share": 75}, "added_cations_1e14_per_cm2": {"Ge": 5.44, "Zr": 1.81}, "method": "Learned potentials made this structure. NEP89 quenched the two films, and PET-MAD relaxed them, and then, with every mass set to 25 u, melted the middle of the stack at 5000 K, held it at 3200 K for 4.5 ps, cooled it to 1400 K in 9 ps and then to 100 K, and relaxed it. r²SCAN at 500 eV (PAW, Γ point, dipole correction) then relaxed it for up to 12 steps, towards 0.12 eV/Å. Atoms tagged 0 stayed where the potentials put them, and those tagged 2 moved as one body. The undoped stacks' and crystalline oxides' values were calculated beforehand in the DFT code, with the same PAW files. A threshold shift is the vacuum step of a blank, which is the same stack with a layer of HfO₂, less this stack's.", "check_against_measurements": "This method missed its check: for six elements, differences between mean shifts were 0.32 V off, where 0.25 was allowed and predicting no change gives 0.44. That supports a large change's direction, and not its size. The other quantities are unchecked. No measured shift was compared for Ge. No measured shift was compared for Zr.", "limits": "There is no silicon channel, gate metal or fixed charge, and the layer was put at the interface by hand. The potentials have no explicit long-range electrostatics. PET-MAD's energies favour large dipoles more than r²SCAN's do, so it probably exaggerates differences between layers. The slab's free faces can set its gap. The melt's height is fixed by an assumed volume for each oxide, which the added thickness mostly repeats.", "note": "This is one small glass. Its step scatters from glass to glass by 0.6 to 1.2 V, depending on the layer, so only the mean of many is a prediction. A state's shares are as the DFT code divides it among the atoms, and another division would give other shares.", "zero_of_the_shifts": "The blank only adds HfO₂ to HfO₂, which should shift nothing, yet its vacuum step lies 0.26 ± 0.05 V from that of the stack with no layer, for an unknown cause. So the zero of these shifts is unsure by about that much, and those from the blank were mostly more negative than the measured ones. This layer's mean shift is negative from the blank and positive from the stack with no layer, so the calculation doesn't show which way it moves a threshold.", "threshold_shift_of_all_cells_V": {"mean": -0.076, "standard_error": 0.07, "cells": 124, "mean_from_the_stack_with_no_layer": 0.179}, "r2SCAN": {"vacuum_step_hafnia_less_silica_eV": -2.444, "slab_gap_eV": 3.727, "highest_filled_state_shares": {"O": 0.97, "Si": 0.03, "Hf": 0.0, "Zr": 0.0, "Ge": 0.0}, "lowest_empty_state_shares": {"O": 0.44, "Si": 0.0, "Hf": 0.44, "Zr": 0.01, "Ge": 0.11}, "threshold_shift_V": 1.71, "largest_force_left_eV_per_angstrom": 0.099, "dopants": {"Ge": {"effective_coordination_number": 4.36, "oxygen_bond_angstrom": 1.783, "share_of_its_oxygens_on_Si": 0.24, "share_of_its_oxygens_on_Hf": 0.57}, "Zr": {"effective_coordination_number": 4.74, "oxygen_bond_angstrom": 2.067, "share_of_its_oxygens_on_Si": 0.55, "share_of_its_oxygens_on_Hf": 0.36}}, "Si_O_Si_bridges": 41, "oxygens_on_one_Si": 14, "O_O_bonds": 0}, "structure_from_the_learned_potentials": {"cell_angstrom": [10.5, 10.5, 29.0], "elements": "O O Si O O O O O O O Si O O O Si Si O O Si Si O O Si Si O O Si O Si Si O Si Si Si Si Si O Si Si O Si O Si O O O O O Si O O O O O O Si O O O O O O O Si O O Si O O O O O O Hf Hf Hf O O O Hf O O O O O Hf O O O Hf Hf Hf O O O Hf O O O O O Hf O O O O O O O Hf O O O O Hf O Hf O O Hf Hf O O O Hf O O O O O Hf O Hf Hf Hf Hf O Hf O O O Hf O Hf O O O O O O O O Zr Zr O Ge Ge O Ge Ge Ge O O O O Ge O O", "tags": "101000101101001011110110100000111000111111111010111100001000001000010111221122212111221111121222212112122121221211111212211122222221111211122221111111111111111111111111", "positions_angstrom": [[8.379, 8.506, 9.949], [10.096, 2.97, 5.987], [7.231, 8.362, 13.975], [10.276, 7.886, 8.11], [8.275, 9.634, 7.467], [0.673, 5.413, 7.229], [8.297, 4.981, 10.28], [6.567, 9.819, 5.322], [2.575, 4.333, 9.168], [1.678, 4.864, 18.052], [7.968, 6.648, 6.336], [10.116, 6.209, 18.151], [10.433, 0.871, 7.532], [6.603, 4.826, 8.328], [4.383, 7.018, 10.774], [10.237, 1.318, 5.977], [3.034, 2.685, 14.348], [9.038, 1.454, 13.311], [9.544, 1.368, 11.778], [1.866, 5.268, 10.295], [8.426, 7.992, 5.48], [3.079, 10.487, 11.116], [5.002, 2.942, 11.747], [3.906, 7.888, 7.886], [1.11, 6.537, 9.686], [9.047, 0.356, 5.353], [1.273, 0.52, 8.363], [5.052, 3.951, 6.507], [8.095, 9.594, 5.854], [8.754, 8.41, 8.419], [6.094, 3.572, 10.711], [1.473, 10.324, 11.124], [3.075, 2.824, 9.465], [2.573, 0.771, 5.823], [4.541, 2.48, 6.958], [5.128, 10.182, 5.987], [1.08, 9.129, 12.179], [4.148, 3.88, 14.387], [7.705, 9.407, 11.084], [3.129, 5.952, 11.093], [6.68, 4.912, 9.965], [4.571, 8.018, 12.023], [1.657, 9.076, 13.686], [3.55, 2.794, 10.998], [2.45, 7.664, 13.777], [2.347, 10.496, 7.258], [5.326, 1.504, 12.406], [4.578, 6.407, 7.737], [9.566, 3.962, 10.041], [0.511, 4.409, 10.745], [5.764, 6.164, 10.487], [9.174, 2.613, 10.836], [7.896, 7.128, 7.905], [5.435, 1.147, 6.669], [3.135, 2.264, 6.161], [9.962, 4.317, 6.95], [8.775, 0.087, 11.202], [4.354, 2.448, 8.564], [2.32, 7.533, 7.648], [6.473, 6.124, 5.979], [8.878, 5.3, 6.226], [1.109, 0.936, 5.142], [4.087, 8.065, 9.504], [0.96, 6.769, 8.123], [9.624, 3.639, 8.396], [4.681, 8.892, 6.873], [5.628, 5.337, 7.13], [1.845, 1.853, 9.087], [3.78, 10.468, 5.063], [7.606, 8.48, 12.424], [0.655, 1.116, 11.691], [0.994, 10.001, 9.592], [5.826, 5.726, 21.926], [7.081, 2.224, 23.507], [5.282, 9.83, 16.359], [5.979, 2.065, 19.815], [8.55, 5.728, 22.113], [5.827, 2.225, 21.925], [5.789, 0.476, 23.882], [0.447, 8.93, 19.715], [5.788, 7.481, 23.882], [7.28, 0.391, 20.171], [7.52, 2.266, 18.458], [5.251, 3.612, 15.496], [0.534, 3.977, 23.874], [9.666, 7.477, 22.4], [8.749, 2.396, 15.863], [0.424, 4.074, 15.876], [10.025, 3.963, 20.248], [3.212, 7.587, 18.216], [8.308, 0.635, 14.932], [7.083, 9.223, 23.507], [6.67, 10.049, 17.875], [3.302, 2.227, 22.122], [5.83, 9.222, 21.924], [9.664, 3.977, 22.399], [0.535, 0.476, 23.875], [7.034, 7.756, 19.74], [8.551, 9.226, 22.114], [2.373, 2.115, 18.682], [9.24, 8.922, 18.635], [4.414, 7.479, 22.412], [9.259, 0.02, 16.666], [8.231, 7.475, 23.93], [2.976, 3.977, 23.934], [4.571, 7.598, 20.24], [5.788, 3.979, 23.882], [9.777, 7.245, 20.293], [8.229, 3.977, 23.926], [1.826, 9.226, 23.507], [4.924, 3.976, 20.256], [0.534, 7.476, 23.875], [7.644, 4.698, 16.365], [7.542, 5.494, 19.072], [5.775, 5.944, 19.818], [5.105, 2.776, 18.062], [3.394, 3.806, 18.715], [0.577, 5.721, 21.918], [8.03, 7.486, 17.087], [1.828, 5.724, 23.506], [7.083, 5.727, 23.507], [4.687, 0.587, 20.247], [10.225, 0.446, 20.085], [10.172, 2.094, 18.118], [9.664, 0.478, 22.401], [3.299, 9.229, 22.122], [2.975, 0.477, 23.937], [3.3, 5.728, 22.12], [0.574, 2.225, 21.92], [8.23, 0.475, 23.929], [4.415, 0.478, 22.413], [2.14, 4.054, 20.326], [6.693, 2.957, 16.64], [8.57, 0.527, 18.592], [5.801, 9.391, 19.712], [4.416, 3.979, 22.41], [9.901, 6.542, 15.593], [0.757, 5.549, 19.854], [3.802, 0.573, 16.204], [0.576, 9.222, 21.92], [8.547, 2.226, 22.113], [1.828, 2.226, 23.506], [2.974, 7.477, 23.935], [0.8, 2.38, 19.816], [6.225, 9.945, 10.793], [3.354, 5.243, 14.798], [1.861, 7.359, 19.746], [4.183, 7.869, 16.154], [4.274, 5.818, 18.366], [6.531, 1.067, 15.706], [2.732, 10.346, 13.859], [0.632, 9.162, 14.91], [4.728, 10.055, 12.08], [10.076, 8.673, 16.506], [8.445, 9.076, 14.814], [0.581, 5.578, 16.737], [10.416, 2.498, 16.424], [1.88, 6.833, 16.476], [3.131, 6.899, 15.148], [8.443, 7.056, 18.855], [8.12, 6.225, 15.83], [0.989, 1.342, 15.659], [5.908, 9.279, 14.348], [1.222, 8.987, 17.867], [4.795, 4.05, 12.928], [2.633, 1.173, 15.074], [7.169, 6.813, 14.481], [4.366, 9.176, 18.213]]}, "structure_after_r2SCAN": {"cell_angstrom": [10.5, 10.5, 29.0], "elements": "O O Si O O O O O O O Si O O O Si Si O O Si Si O O Si Si O O Si O Si Si O Si Si Si Si Si O Si Si O Si O Si O O O O O Si O O O O O O Si O O O O O O O Si O O Si O O O O O O Hf Hf Hf O O O Hf O O O O O Hf O O O Hf Hf Hf O O O Hf O O O O O Hf O O O O O O O Hf O O O O Hf O Hf O O Hf Hf O O O Hf O O O O O Hf O Hf Hf Hf Hf O Hf O O O Hf O Hf O O O O O O O O Zr Zr O Ge Ge O Ge Ge Ge O O O O Ge O O", "tags": "101000101101001011110110100000111000111111111010111100001000001000010111221122212111221111121222212112122121221211111212211122222221111211122221111111111111111111111111", "positions_angstrom": [[8.424, 8.528, 9.963], [10.096, 2.97, 5.987], [7.395, 8.544, 14.042], [10.276, 7.886, 8.11], [8.275, 9.634, 7.467], [0.673, 5.413, 7.229], [8.319, 5.022, 10.269], [6.567, 9.819, 5.322], [2.598, 4.346, 9.183], [1.883, 5.06, 18.11], [7.968, 6.648, 6.336], [10.381, 6.48, 18.213], [10.433, 0.871, 7.532], [6.603, 4.826, 8.328], [4.411, 7.037, 10.774], [10.237, 1.318, 5.977], [3.182, 2.943, 14.455], [9.156, 1.577, 13.303], [9.618, 1.437, 11.76], [1.889, 5.289, 10.301], [8.426, 7.992, 5.48], [3.129, 10.527, 11.053], [5.058, 2.968, 11.726], [3.906, 7.888, 7.886], [1.127, 6.548, 9.686], [9.047, 0.356, 5.353], [1.273, 0.52, 8.363], [5.052, 3.951, 6.507], [8.095, 9.594, 5.854], [8.754, 8.41, 8.419], [6.145, 3.564, 10.673], [1.519, 10.384, 11.108], [3.087, 2.83, 9.474], [2.573, 0.771, 5.823], [4.541, 2.48, 6.958], [5.128, 10.182, 5.987], [1.165, 9.248, 12.242], [4.36, 4.072, 14.378], [7.775, 9.477, 11.07], [3.143, 5.99, 11.108], [6.703, 4.926, 9.952], [4.649, 8.063, 12.003], [1.803, 9.276, 13.721], [3.59, 2.821, 11.008], [2.655, 7.905, 13.832], [2.347, 10.496, 7.258], [5.384, 1.532, 12.396], [4.578, 6.407, 7.737], [9.582, 3.999, 10.028], [0.529, 4.432, 10.742], [5.778, 6.165, 10.489], [9.188, 2.659, 10.828], [7.896, 7.128, 7.905], [5.435, 1.147, 6.669], [3.135, 2.264, 6.161], [9.962, 4.317, 6.95], [8.852, 0.141, 11.216], [4.354, 2.448, 8.564], [2.32, 7.533, 7.648], [6.473, 6.124, 5.979], [8.878, 5.3, 6.226], [1.109, 0.936, 5.142], [4.102, 8.074, 9.505], [0.96, 6.769, 8.123], [9.624, 3.639, 8.396], [4.681, 8.892, 6.873], [5.628, 5.337, 7.13], [1.855, 1.856, 9.095], [3.78, 10.468, 5.063], [7.645, 8.639, 12.467], [0.725, 1.197, 11.654], [1.001, 10.008, 9.604], [6.138, 6.007, 21.984], [7.393, 2.505, 23.566], [5.486, 10.079, 16.402], [6.25, 2.336, 19.857], [8.861, 6.01, 22.171], [6.139, 2.506, 21.984], [6.101, 0.757, 23.941], [0.724, 9.203, 19.748], [6.099, 7.762, 23.94], [7.555, 0.661, 20.219], [7.764, 2.504, 18.473], [5.501, 3.799, 15.454], [0.846, 4.258, 23.932], [9.978, 7.758, 22.459], [8.952, 2.609, 15.861], [0.637, 4.301, 15.914], [10.296, 4.246, 20.31], [3.438, 7.849, 18.22], [8.49, 0.829, 14.967], [7.395, 9.504, 23.566], [6.913, 10.296, 17.936], [3.614, 2.508, 22.18], [6.142, 9.503, 21.982], [9.976, 4.258, 22.458], [0.847, 0.757, 23.933], [7.302, 8.023, 19.78], [8.863, 9.507, 22.172], [2.637, 2.376, 18.756], [9.507, 9.183, 18.695], [4.725, 7.76, 22.47], [9.469, 0.24, 16.698], [8.543, 7.756, 23.989], [3.288, 4.258, 23.992], [4.872, 7.871, 20.324], [6.1, 4.26, 23.941], [10.058, 7.521, 20.352], [8.54, 4.258, 23.984], [2.138, 9.507, 23.566], [5.198, 4.242, 20.315], [0.846, 7.758, 23.933], [7.861, 4.934, 16.476], [7.82, 5.752, 19.183], [6.036, 6.217, 19.874], [5.358, 3.048, 18.107], [3.645, 4.076, 18.783], [0.889, 6.002, 21.976], [8.276, 7.716, 17.158], [2.139, 6.006, 23.564], [7.395, 6.008, 23.565], [4.967, 0.862, 20.307], [10.511, 0.723, 20.137], [10.413, 2.35, 18.142], [9.976, 0.759, 22.46], [3.611, 9.51, 22.18], [3.287, 0.758, 23.995], [3.612, 6.009, 22.178], [0.886, 2.506, 21.978], [8.542, 0.756, 23.987], [4.727, 0.759, 22.471], [2.423, 4.342, 20.393], [6.907, 3.185, 16.658], [8.812, 0.779, 18.626], [6.065, 9.652, 19.755], [4.728, 4.26, 22.469], [10.119, 6.756, 15.658], [1.038, 5.828, 19.909], [3.965, 0.756, 16.186], [0.888, 9.503, 21.978], [8.859, 2.507, 22.172], [2.14, 2.507, 23.564], [3.286, 7.758, 23.993], [1.044, 2.657, 19.846], [6.303, 10.006, 10.714], [3.684, 5.505, 14.752], [2.137, 7.626, 19.803], [4.38, 8.106, 16.208], [4.506, 6.084, 18.429], [6.724, 1.268, 15.758], [2.837, 10.58, 13.824], [0.82, 9.358, 14.976], [4.796, 10.103, 11.973], [10.27, 8.896, 16.568], [8.628, 9.273, 14.843], [0.801, 5.798, 16.786], [10.614, 2.726, 16.434], [2.136, 6.996, 16.504], [3.364, 7.124, 15.172], [8.719, 7.306, 18.923], [8.347, 6.446, 15.901], [1.162, 1.55, 15.67], [6.073, 9.42, 14.468], [1.472, 9.19, 17.894], [4.931, 4.11, 12.885], [2.8, 1.376, 15.062], [7.383, 6.995, 14.556], [4.608, 9.42, 18.268]]}, "run_times": ["melt and quench of 2 cells with the learned potential PET-MAD, 64 runs (168 atoms): 2,061 to 5,232 s each on 4 vCPUs (AMD EPYC, Intel Xeon).", "r²SCAN relaxation, 128 runs (168 atoms): 105 to 713 s each on 16 vCPUs (AMD EPYC, Intel Xeon).", "HSE06 single point, 3 runs (168 atoms): 410 to 518 s each on 16 vCPUs (AMD EPYC)."]}